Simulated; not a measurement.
{"formula": "Cs4AmO4", "space_group": "C2/m", "property": "band gap", "method": {"name": "HSE06, without phonons or spin–orbit coupling", "program": "our DFT code", "known_error": "We have no test on such magnets, and in our tests on four magnetic dioxides of actinides HSE06 missed the measured gap by 0.3 eV on average."}, "notes": ["With americium this gap may depend on the code: in our one test, of its diiodide, VASP's was 0.4 eV narrower than our DFT code's.", "HSE06 with spin–orbit coupling isn't set up here for magnets.", "Spin–orbit coupling, which is left out, splits a partly filled f shell, and may change this gap markedly.", "The remaining notes are on the crystal's structure and ground state.", "Nearly all the compounds of Am from which the hull is built are copies of like elements' compounds, so a missing competing phase is likelier than usual.", "A partly filled 5f shell has several states in r²SCAN, and a calculation can end in one that is up to 0.1 eV per atom above the lowest, with another gap and another ranking of the magnetic orders. In our tests against measurement, r²SCAN bound trivalent americium too weakly, by about 0.8 eV for each Am atom, and tetravalent by 0.4. So it can make americium divalent where it really isn't.", "r²SCAN puts the filled 5f levels of americium too high and the empty ones too low, so the real gap may be much wider than r²SCAN's, as it was by 1.5 to 2 eV in our tests of three dioxides.", "r²SCAN can choose the wrong magnetic order, or give one to a crystal that really has none."], "caution": "The crystal's structure or ground state is in some doubt; see the notes after the results.", "structure": {"cell": {"a": 13.779, "b": 3.767, "c": 10.141, "beta": 121.23}, "sites": [["Cs", "4i", 0.2089, 0, 0.8093], ["Cs", "4i", 0.403, 0, 0.6201], ["Am", "2a", 0, 0, 0], ["O", "4i", 0.1483, 0, 0.2297], ["O", "4i", 0.4301, 0, 0.0661]], "relaxed_in": "r²SCAN", "starting_structure": "a guess, made by putting other elements into another crystal's structure, with its cell estimated from like compounds, by learned potentials and a fit to DFT's volumes"}, "values": {"band_gap_eV": 1.85, "gap_type": "direct", "valence_top_at": "Γ", "conduction_bottom_at": "Γ", "least_direct_gap_eV": 1.85, "band_gap_with_spin_orbit_eV": null}, "ground_state": {"method": "r²SCAN", "program": "our DFT code", "energy_above_hull_meV_per_atom": 0, "band_gap_eV": 0.33, "band_gap_with_spin_orbit_eV": 0.39, "magnetic_order": "ferromagnetic", "kind_of_order_is_decided_in_this_method": false}, "notes_on_the_results": {"notes": ["Both edges belong to the majority spin.", "The remaining notes are on the crystal's structure and ground state.", "The ground state's moments on americium are the spins alone, without the orbital moments that spin–orbit coupling brings. The real moments on americium, and their order, may be quite different, or they may vanish.", "The magnetic order is undecided, since the lowest states are too close to rank with confidence."]}, "run_times": {"this_property": ["Our DFT code, HSE06 single point with band energies, 2 runs (9 atoms, 36 k-points, bands at 7 k-points, spin-polarised): 4.5 to 5.4 min each on 16 vCPUs (Intel Xeon).", "Our DFT code, PBEsol+U single point, 2 runs (9 atoms, 16 k-points, spin-polarised): 11 to 16 s each on 4 vCPUs (Intel Xeon).", "Our DFT code, PBEsol+U search for the lowest filling of the orbitals (9 atoms, 16 k-points, spin-polarised, light settings): 36 s on 4 vCPUs (Intel Xeon).", "Together these used 2.7 vCPU-hours."]}}